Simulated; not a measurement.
{"formula": "La3InN", "space_group": "Pm-3m", "property": "vacancy", "of": {"defect": "In vacancy", "charge": 0}, "method": {"name": "r²SCAN+rVV10 supercell, relaxed in a fixed cell", "program": "dft", "known_error": "In 25 pure metals the vacancy's energy was 0.3 eV from the measured one on average and up to 1.1 eV off; no alloy or metallic compound was checked, and of magnetic compounds only two oxides, whose O vacancies were 0.3 and 0.9 eV too high."}, "notes": ["It is in a supercell of 50 atoms that repeats every 11.4 Å.", "Its cell was run without spin, so no moment was looked for.", "In the compound the chemical potential of In is at most its element's, and wherever it is lower, the vacancy costs less by as much."], "values": {"formation_energy_with_its_atom_put_in_its_element_eV": 3.96, "the_same_with_no_atom_moved_eV": 4.02, "element_as": "fcc In (space group Fm-3m)", "change_of_net_moment_muB": null}, "structure": {"cell": {"a": 5.118}, "sites": [["La", "3c", 0, 0.5, 0.5], ["In", "1a", 0, 0, 0], ["N", "1b", 0.5, 0.5, 0.5]], "relaxed_in": "r²SCAN+rVV10", "starting_structure": "a measured one from the Crystallography Open Database"}, "ground_state": {"method": "r²SCAN+rVV10", "program": "dft", "energy_above_hull_meV_per_atom": 0, "magnetic_order": "none"}, "notes_on_the_results": {"notes": ["Relaxing moves the nearest atoms: 12 La by 0.04 Å outwards.", "A learned potential (PET-OMat) gave DFT its first guess, and found no other low minimum by pushing the atoms around this vacancy."]}, "run_times": {"this_property": ["The learned potential PET-OMat, relaxations of a supercell with a vacancy (49 atoms, 1 defect position): 19 s on 16 vCPUs (Intel Xeon).", "r²SCAN+rVV10 relaxation in a fixed cell, 2 runs (18 k-points, 4 steps): 41 s (50 atoms) and 49 s (49 atoms) on 16 vCPUs (AMD EPYC).", "r²SCAN+rVV10 single point, 3 runs: from 23 s (5 atoms, 1,200 k-points) to 2.7 min (49 atoms, 120 k-points) on 16 vCPUs, summing to 4.3 min.", "r²SCAN+rVV10 single point (5 atoms, 180 k-points): 17 s on 4 vCPUs (AMD EPYC).", "Together these used 99 vCPU-minutes.", "Its runs, timed or not, include those on the perfect crystal, but not any shared ones behind its element's energy."]}}